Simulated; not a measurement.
{"formula": "TiC", "space_group": "Fm-3m", "property": "relaxed structure and ground state", "method": {"name": "vdW-DF-cx", "program": "VASP 6.6.1", "in_general": "The crystal is relaxed with density functional theory in VASP, a plane-wave PAW code, using vdW-DF-cx, a nonlocal van der Waals functional, with spin. DFT starts from a learned potential's guess (PET-MAD or PET-OMat) where that lies near the starting structure, and from the starting structure too where the guess goes far. A few collinear magnetic orders are tried wherever a moment survives, and the relaxation keeps the starting symmetry unless such an order lowers it. All this is at 0 K, for perfectly ordered crystals, without zero-point energy, spin–orbit coupling or a Hubbard U. VASP gives the energies, forces and stresses, and our own optimiser moves the atoms and the cell, with the stress corrected for the finite cutoff."}, "structure": {"cell": {"a": 4.305}, "sites": [["Ti", "4a", 0, 0, 0], ["C", "4b", 0.5, 0.5, 0.5]], "relaxed_in": "vdW-DF-cx", "starting_structure": "a measured one from the Crystallography Open Database", "before_relaxation": {"space_group": "Fm-3m", "cell": {"a": 4.328}, "sites": [["Ti", "4a", 0, 0, 0], ["C", "4b", 0.5, 0.5, 0.5]]}}, "values": {"volume_Å3_per_atom": 9.97, "density_g_per_cm3": 4.99, "formation_energy_eV_per_atom": -0.97, "band_gap_eV": 0.0, "magnetic_order": "none"}, "measured": ["Measured at an unlisted temperature: a = 4.328 Å (Acta Chemica Scandinavica A 32, 89, 1978; COD 9012564). The relaxed volume is 1.6% smaller."], "notes_on_the_results": {"notes": ["Relaxed TiC: space group Fm-3m, 2 atoms in the primitive cell, 9.97 Å³ per atom, 4.99 g/cm³", "Neighbours: Ti has 6 C at 2.15 Å and 12 Ti at 3.04 Å [TiC₆ octahedron]. C has 6 Ti at 2.15 Å.", "Formation energy: −0.970 eV per atom, from ω-Ti (space group P6/mmm; vdW-DF-cx puts this form 14 meV per atom lower than hcp Ti) and graphite (space group P6_3/mmc).", "Magnetism: no moments. No lower state came from starting with parallel spins.", "Band gap (vdW-DF-cx): none, so it is a metal. Its electrons could fill whole bands, but these overlap the next by at least 1.08 eV. The density of states at the Fermi level, averaged over about 0.1 eV, is 0.14 per eV per atom."]}, "run_times": {"this_calculation": ["VASP, vdW-DF-cx single point, 3 runs (2 atoms, light settings): from 10 s (2,000 k-points) to 17 s (6×6×6 k-mesh, spin-polarised) on 16 vCPUs (Intel Xeon), summing to 41 s.", "The learned potential PET-OMat, finite-difference Hessian to precondition DFT's relaxation, 2 runs (2 atoms): 9 to 10 s each on 4 vCPUs (AMD EPYC).", "VASP, vdW-DF-cx relaxation, 2 runs (2 atoms, 3 steps): 33 s (13×13×13 k-mesh) and 48 s (5,488 k-points) on 16 vCPUs.", "VASP, vdW-DF-cx single point with band energies (2 atoms, 13×13×13 k-mesh, bands at 177 k-points): 24 s on 16 vCPUs (Intel Xeon).", "Together these used 40 vCPU-minutes."]}}